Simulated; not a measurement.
{"formula": "RuSbPo", "space_group": "P2_1/c", "property": "Mössbauer parameters", "of": {"nucleus": "99Ru"}, "method": {"name": "r²SCAN", "program": "dft", "known_error": "In our tests its isomer shifts missed 11 measured ones by 0.06 mm/s on average, of a range of 1.9."}, "notes": ["The parameters are for atoms at rest. Velocities are for the γ ray of 89.4 keV. The coupling is eQVzz, for the excited level's tabulated quadrupole moment Q of +231 mb (Stone, IAEA, INDC(NDS)-0833, 2021).", "The isomer shift is against Ru metal, from the density at the nucleus by a straight line that is fitted to the measured shifts of 11 sites. Four of those are complex ions, which we calculated in salts of our own choice. We haven't compared this nucleus's calculated couplings with measured ones.", "Spin–orbit coupling is left out, which can move the gradients at and beside Sb and Po. In our tests it moved some heavy elements' by next to nothing, and Bi's in Bi₂Se₃ by over half.", "The remaining notes are on the crystal's structure and ground state.", "Nearly all the compounds of Po from which the hull is built are copies of like elements' compounds, so a missing competing phase is likelier than usual.", "Without spin–orbit coupling, the gap in r²SCAN of a compound of Pb, Bi or Po can be far wider than the real one, as it is in PbTe and Bi₂Te₃."], "structure": {"cell": {"a": 6.796, "b": 6.696, "c": 6.86, "beta": 114.81}, "sites": [["Ru", "4e", 0.2323, 0.008, 0.2093], ["Sb", "4e", 0.363, 0.1426, 0.6143], ["Po", "4e", 0.1547, 0.6349, 0.3179]], "relaxed_in": "r²SCAN", "starting_structure": "a guess, made by putting other elements into another crystal's structure, with its cell estimated from like compounds, by learned potentials and a fit to DFT's volumes"}, "values": {"sites": {"Ru": {"isomer_shift_mm_per_s": -0.58, "quadrupole_coupling_mm_per_s": -0.48, "Vzz_1e21_V_per_m2": -6.15, "asymmetry": 0.37, "Vzz_axis": "towards a neighbouring Po"}}}, "ground_state": {"method": "r²SCAN", "program": "dft", "energy_above_hull_meV_per_atom": 16, "magnetic_order": "none"}, "notes_on_the_results": {"notes": ["By Löwdin's projections, Ru's d orbitals hold 7.61 electrons, and dxy + dx²−y² − (dxz + dyz)/2 − dz² is −0.17, with z along the axis of Vzz. These counts move charge from anions to cations, so they compare only between sites with like neighbours, and to about 0.03 electron. A positive imbalance makes Vzz more positive, but uneven p orbitals, which aren't counted, often outweigh it."]}, "run_times": {"this_property": ["r²SCAN single point with electric field gradients (12 atoms, 150 k-points): 49 s on 4 vCPUs (Intel Xeon).", "r²SCAN single point (12 atoms, 150 k-points): 79 s on 4 vCPUs (Intel Xeon).", "Together these used 8.5 vCPU-minutes."]}}